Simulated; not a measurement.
{"formula": "Cs5PS4Cl2", "space_group": "Amm2", "property": "electric field gradients and quadrupole couplings", "method": {"name": "r²SCAN+rVV10", "program": "dft", "known_error": "In our tests on 74 crystals, 83 quadrupole couplings of various elements lay typically 10% from the measured ones, and within 25% four times in five, though small ones can be far off."}, "notes": ["The gradients are for atoms at rest. Vzz is the tensor's principal value of largest size. A coupling is the size of eQVzz/h, for the isotope's tabulated quadrupole moment Q (Stone, IAEA, INDC(NDS)-0833, 2021). A site's number counts its element's sites in the structure's order.", "The remaining notes are on the crystal's structure and ground state.", "The gap in r²SCAN+rVV10 is typically 20 to 30% too narrow, by our tests."], "values": {"sites": {"Cs1": {"Vzz_1e21_V_per_m2": -5.53, "asymmetry": 0.77, "isotope": "133Cs", "quadrupole_coupling_size_MHz": 0.459, "highest_NQR_line_MHz": 0.092}, "Cs2": {"Vzz_1e21_V_per_m2": 8.31, "asymmetry": 0.7, "isotope": "133Cs", "quadrupole_coupling_size_MHz": 0.689, "highest_NQR_line_MHz": 0.14}, "P": {"Vzz_1e21_V_per_m2": 0.35, "asymmetry": 0.39}, "S1": {"Vzz_1e21_V_per_m2": 19.2, "asymmetry": 0.06, "isotope": "33S", "quadrupole_coupling_size_MHz": 32.3, "highest_NQR_line_MHz": 16.2}, "S2": {"Vzz_1e21_V_per_m2": 19.2, "asymmetry": 0.04, "isotope": "33S", "quadrupole_coupling_size_MHz": 32.2, "highest_NQR_line_MHz": 16.1}, "Cl": {"Vzz_1e21_V_per_m2": -1.45, "asymmetry": 0.24, "Vzz_axis": "at 48° to its shortest bond (to Cs)", "isotope": "35Cl", "quadrupole_coupling_size_MHz": 2.86, "highest_NQR_line_MHz": 1.44}}}, "structure": {"cell": {"a": 10.13, "b": 11.129, "c": 8.037}, "sites": [["Cs", "2a", 0, 0, 0], ["Cs", "8f", 0.2657, 0.1852, 0.4939], ["P", "2b", 0.5, 0, 0.9641], ["S", "4c", 0.3338, 0, 0.1117], ["S", "4e", 0.5, 0.1476, 0.8116], ["Cl", "4d", 0, 0.2447, 0.7444]], "relaxed_in": "r²SCAN+rVV10", "starting_structure": "a calculated one, made by putting other elements into a structure from the Materials Project or the Crystallography Open Database and relaxing it with the learned potential PET-OMat"}, "ground_state": {"method": "r²SCAN+rVV10", "program": "dft", "energy_above_hull_meV_per_atom": 85, "magnetic_order": "none"}, "notes_on_the_results": {"notes": ["By Löwdin's projections, Cl's p orbital along the axis of Vzz holds 1.83 electrons, and the two across it 1.83 each on average. These counts move charge from anions to cations, so they compare only between sites with like neighbours, and to about 0.03 electron. In our tests an imbalance of under 0.2 electron followed the gradient poorly."]}, "run_times": {"this_property": ["r²SCAN+rVV10 single point with electric field gradients (12 atoms, 96 k-points): 52 s on 4 vCPUs (Intel Xeon).", "r²SCAN+rVV10 single point (12 atoms, 96 k-points): 72 s on 4 vCPUs (Intel Xeon).", "Together these used 8.3 vCPU-minutes."]}}